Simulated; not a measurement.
{"series": "Crystals of Ti with 1 ligand bound by 1 Cl, 2 ligands bound by 1 N, 1 ligand bound by 5 C", "what_changes": "the ligands, or the crystal's form", "about": "These values are gathered from the members' own records, and the series may have further members that aren't given here. A pair of members is compared in the methods that have both. The methods disagree on it if two put it in opposite orders, each by more than any stated margin, and it's otherwise too close to tell if one is within that margin. Signs are counted likewise. A percentage is null where the mean size is within the margin. Agreement between methods doesn't show that they're right.", "quantities": [{"quantity": "the static energy of sublimation, in kJ/mol", "methods_and_checks": ["Plane-wave PAW DFT in VASP 6.6.1, at 520 eV, without spin–orbit coupling. rev-vdW-DF2 relaxed the crystal, with its cell and in its starting symmetry unless a mode at Γ proved clearly unstable, and the free molecule. r²SCAN-D4, r²SCAN+rVV10 and, in all but the dearest crystals, PBE0-D4 are single points on those structures. The compound is taken to stay this crystal and to evaporate whole: melting, other crystal forms, the loss of a ligand and decomposition weren't calculated, so a value doesn't show that it can be sublimed. In a check against measurements, rev-vdW-DF2 met our marks for enthalpies and temperatures, but missed our mark for changes between like compounds. They're mostly halides, carbonyls, cyclopentadienyls and β-diketonates, with no amide or alkoxide. Some vibrations, single points and gases' shapes were redone after its first scores. On 69 measured crystals the enthalpy's mean error was 13% in rev-vdW-DF2, 13% in r²SCAN-D4, 19% in r²SCAN+rVV10 and 11% in PBE0-D4, with biases of +8%, +3%, +17% and +3%. Part of that is the measurements', as two of one compound differ by 13% on average, in the 39 that have several. In rev-vdW-DF2 the change between 92 like pairs was off by 14 kJ/mol (81% of its mean size), with the right sign in 40 of the 53 changes of 10 kJ/mol or more. On 29, the kelvins at which a measured pressure is reached were off by 8%, 12%, 8% and 12%, in that order of methods, and the pressures by a mean 1.0, 1.6, 1.0 and 1.7 powers of ten. For the 16 metal-organics, hypothetical packings included, log10 of the calculated pressure over the measured one averaged +1.2, +1.9, +0.1 and +2.4, and 9 M(acac)3's entropies of sublimation were 12 to 20% too high, which r²SCAN+rVV10's high enthalpies offset. Hypothetical packings were off by 24% in 25 enthalpies and 15% in 6 temperatures, in rev-vdW-DF2. The worst temperature, ZrBr4's, was off by -44%."], "members": [{"member": "Ti(C5H5)(NMe2)2Cl (C5H5 is c1cc[cH-]c1; NMe2 is C[N-]C) in P2_1/c, COD 2017723", "rev-vdW-DF2": 99.5, "r²SCAN-D4": 88.4, "r²SCAN+rVV10": 101.9, "PBE0-D4": 86.5}, {"member": "Ti(C5H12N3)2(C5H5)Cl (C5H12N3 is CN(C)C(=[N-])N(C)C; C5H5 is c1cc[cH-]c1) in P2_1/c, COD 7000679", "rev-vdW-DF2": 168.2, "r²SCAN-D4": 150.1, "r²SCAN+rVV10": 174.0, "PBE0-D4": 139.8}], "agreement": {"margin": 2.0, "all methods": {"on_each_member's_sign": {"agree": 2, "disagree": 0}, "on_each_pair's_order": {"agree": 1, "disagree": 0}}, "r²SCAN-D4 against rev-vdW-DF2": {"on_each_member's_sign": {"agree": 2, "disagree": 0}, "on_each_pair's_order": {"agree": 1, "disagree": 0}, "mean_difference": -14.6, "mean_absolute_difference_as_percent_of_the_mean_size": 10.9, "mean_absolute_difference_in_changes_between_members_as_percent_of_their_mean_size": 10.2}, "r²SCAN+rVV10 against rev-vdW-DF2": {"on_each_member's_sign": {"agree": 2, "disagree": 0}, "on_each_pair's_order": {"agree": 1, "disagree": 0}, "mean_difference": 4.1, "mean_absolute_difference_as_percent_of_the_mean_size": 3.1, "mean_absolute_difference_in_changes_between_members_as_percent_of_their_mean_size": 4.9}, "PBE0-D4 against rev-vdW-DF2": {"on_each_member's_sign": {"agree": 2, "disagree": 0}, "on_each_pair's_order": {"agree": 1, "disagree": 0}, "mean_difference": -20.7, "mean_absolute_difference_as_percent_of_the_mean_size": 15.5, "mean_absolute_difference_in_changes_between_members_as_percent_of_their_mean_size": 22.4}}}]}